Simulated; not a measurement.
{"formula": "Sm2Co5Ga2", "space_group": "R-3m", "property": "plasma frequency and Fermi velocity", "method": {"name": "r²SCAN", "program": "Our DFT code and BoltzTraP2 26.3.1", "known_error": "In our tests on 28 metals, its plasma frequencies missed the measured ones by 13% in the median and were mostly too high, most of all in the magnets Fe and FeSn, at 1.7 and 2.6 times the measured."}, "notes": ["BoltzTraP2 interpolated the bands from 598 irreducible k-points. The sums over the Fermi surface are at 300 K, without spin–orbit coupling. The plasma frequency is Drude's, unscreened. All electrons are taken to have one mean free path λ, which isn't calculated. Correlations that make electrons heavier are left out.", "These are the figures of the magnetic order that is given, and can change much with that order.", "The remaining notes are on the crystal's structure and ground state.", "Sm is calculated as trivalent, with its 4f electrons held in the core, so their moment and levels are left out. Its PAW file is pslibrary's, regenerated with an added f projector that was set by agreement with VASP.", "r²SCAN puts the magnetic metals Cr, Fe and Co too low in energy beside many of their compounds, so one that has been made can seem unstable, most of all where that element is among its competing phases.", "r²SCAN can give a metal moments that are too large, or that the real one lacks, and can choose the wrong order."], "values": {"plasma_frequency_eV": 1.96, "rms_fermi_velocity_1e5_m_per_s": 1.98, "resistivity_times_mean_free_path_1e-16_ohm_m2": 28.7, "lowest_plasma_frequency_eV": 1.82, "highest_plasma_frequency_eV": 2.21, "resistivity_times_mean_free_path_along_best_axis_1e-16_ohm_m2": 23.2, "resistivity_times_mean_free_path_along_worst_axis_1e-16_ohm_m2": 32.6, "spin_polarisation_of_current_percent": 11}, "structure": {"cell": {"a": 5.216, "c": 35.231}, "sites": [["Sm", "6c", 0, 0, 0.3526], ["Sm", "6c", 0, 0, 0.4505], ["Co", "3a", 0, 0, 0], ["Co", "9d", 0.5, 0, 0.5], ["Co", "18h", 0.1645, 0.8355, 0.9443], ["Ga", "6c", 0, 0, 0.1119], ["Ga", "6c", 0, 0, 0.2231]], "relaxed_in": "r²SCAN", "starting_structure": "a calculated one from the Materials Project"}, "ground_state": {"method": "r²SCAN", "program": "our DFT code", "energy_above_hull_meV_per_atom": 105, "magnetic_order_without_4f_moments": "ferrimagnetic"}, "notes_on_the_results": {"notes": ["The plasma frequency is 1.82 eV in the ab plane and 2.21 along c, with a root mean square of 1.96.", "The resistivity times λ is 32.6 × 10⁻¹⁶ Ω m² in the ab plane and 23.2 along c, with a harmonic mean of 28.7.", "The mean plasma frequency is 1.46 eV for the majority spin and 1.31 eV for the minority spin, which add in squares. In these sums the two spins have 0.19 and 0.39 states per eV and atom, with root-mean-square velocities of 2.57 and 1.61 × 10⁵ m/s. With one relaxation time, the current's spin polarisation is 11%, in favour of the majority spin."]}, "run_times": {"this_property": ["Our DFT code, r²SCAN single point with band energies, 8 runs (18 atoms, 392 k-points, spin-polarised): from 34 s (bands at 42 k-points) to 2.0 min (bands at 320 k-points) on 16 vCPUs (AMD EPYC), summing to 12 min.", "BoltzTraP2, band interpolation and Boltzmann transport, 4 runs (18 atoms): from 7 s (21 bands, 42 irreducible k-points) to 14 s (22 bands, 598 irreducible k-points) on 4 vCPUs (Intel Xeon), summing to 40 s.", "Together these used 3.1 vCPU-hours."]}}